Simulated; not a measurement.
{"step": "cyclo[CH(SiI)CHCHCHCH]* → cyclo[CH(Si)CHCHCHCH]* + I*", "face": "Mo₅Si₃(110)", "about": "Part of a network of reactions for the thermal atomic layer deposition of Mo5Si3 on itself. The slab was cut from the crystal at rev-vdW-DF2's lattice (a = 9.661, c = 4.905 Å), and is 6.8 Å thick, with its lowest 39% of atoms held and Si outermost. In rev-vdW-DF2 it had the lowest surface energy of 18 endings of 3 low-index faces that aren't polar, each in its smallest cell, at chemical potentials midway between those of the film's equilibria with its two neighbouring solids. In rev-vdW-DF2's tests of this slab with Cl, CO and an adatom, a finer k-mesh than the energies' moved an energy of adsorption by up to 0.01 eV (0.7%), a wider cell (where the site was the same) by 0.010 eV (0.5%), and more held layers by 0.11 eV (5.8%), where the percentages are of those energies' mean size.", "method": "Plane-wave PAW DFT in our DFT code. rev-vdW-DF2 made the structures and vibrations, from starts that learned potentials proposed, and r²SCAN+rVV10, optB88-vdW and RPBE are single points on those structures. optB88-vdW is close kin to rev-vdW-DF2, so their agreement shows little, and RPBE has no dispersion, so it binds large fragments too weakly. A star marks what is adsorbed. Each fragment is alone in its cell on a clean face, where a film that grows is crowded and rough. Energies are electronic, with no zero-point energy unless they say so. The slab is Mo30Si24, with its lowest 21 atoms held, in a cell of 1.01 nm² by 22.5 Å, with a dipole correction. Its k-mesh is 2×2 shifted for structures and 3×3 for energies, which are extrapolated from a Gaussian smearing of 0.2 eV. Each energy had a search for lower electronic states. rev-vdW-DF2's also tested for a magnet, and the other methods have spin only where it found one. Wavenumbers are with the slab held still, so by the reduced mass the stretch of a bond to one of its atoms is too low, by up to about half where that atom is much the lighter. Reactants and products are each at their lowest found, and apart, from runs that aren't among those timed here. Atoms count as bonded within 1.22 times the sum of their covalent radii plus 0.1 Å, and hollows of different stacking aren't told apart.", "search": "The learned potential PET-MAD began 18 scans and 40 guesses with the bonds half made, and refined the lowest, which it also tried at 24 other places. Another learned potential climbed from 32 copies of the lowest tops. A second search began from a low pose of cyclo[CH(SiI)CHCHCHCH]* that DFT had relaxed, and DFT also tried pulling that apart. DFT tried 4 of the lowest paths, and a lower one may exist. Moves between sites and conformers are taken to be faster than the step. One calculator jumped between all these structures, which is the likely cause of any warning on its trajectory's energy.", "known_errors": ["Against 15 barriers of small molecules on Ru, Rh, Ir and NiAl, derived from measurements (three are those of functionals that match molecular beams, one of them RPBE), the mean absolute error was 0.41 eV (46% of the mean size) in rev-vdW-DF2, 0.50 (55%) in r²SCAN+rVV10, 0.35 (39%) in optB88-vdW and 0.16 (18%) in RPBE. On average rev-vdW-DF2 put the 7 from the gas 0.56 eV (77%) too low, the 5 splittings on the surface 0.29 eV (31%) too low and the 3 recombinations 0.28 eV (22%) too high. In rev-vdW-DF2, 29 differences between them of over 0.2 eV (0.87 on average) were 58% off, and 86% had the right sign. So rev-vdW-DF2 missed our pass mark (0.2 eV and 25%, with differences under 50% off and 85% right in sign). RPBE met it. Trends between faces are barely tested. No measured case had a halogen, a precursor or a large ligand, or was on Mo or a silicide.", "A random 162 steps were searched again on PET-MAD alone, about three times as hard and from another seed. In rev-vdW-DF2 its top was over 0.1 eV lower (about 14% of a typical barrier) in 24, and that much higher in 11. Only 10 of the lower ones were converged saddles that lead to the products, and those were at most 0.5 eV lower.", "As a test of the program alone, VASP made r²SCAN+rVV10 single points on the same structures for 1099 steps of smaller fragments without spin. Its barriers differed from our DFT code's by a mean 0.004 eV (0.6% of their mean size), and by at most 0.03."], "outcome": "The top is a saddle that was converged on DFT's forces, with a negative curvature along its mode. DFT relaxations from its two sides gave the structures before and after it. Those could stop at 0.05 eV/Å, so either may be a shelf and no true minimum.", "top_above_the_reactants_eV": {"rev-vdW-DF2": 0.63, "r²SCAN+rVV10": 0.78, "optB88-vdW": 0.44, "RPBE": 0.24, "range": "0.54 eV, 103% of their mean size (0.34 eV without RPBE)"}, "reaction_energy_eV": {"rev-vdW-DF2": -0.47, "r²SCAN+rVV10": -0.38, "optB88-vdW": -0.65, "RPBE": -0.83, "range": "0.45 eV, 77% of their mean size (0.27 eV without RPBE)", "signs": "agree"}, "rates": {"about": "By transition-state theory, at kT/h over the highest in free energy of the top and the two sides, with no tunnelling, diffusion or count of equivalent paths. Where two fragments meet, a constant is per site, and is to be multiplied by both coverages. The adsorbate's atoms vibrate harmonically on a rigid slab, with imaginary modes and those under 50 cm⁻¹ raised to that, which understates the entropy of what is loosely bound.", "°C": [200, 300, 400], "forward": {"rev-vdW-DF2_zero_point_change_to_the_top_eV": 0.0, "rev-vdW-DF2_prefactor_over_the_top_at_300_°C_per_s": "6.7e+12", "log10_rate_constant_per_s": {"rev-vdW-DF2": [6.1, 7.3, 8.1], "r²SCAN+rVV10": [4.5, 6.0, 7.0], "optB88-vdW": [8.0, 8.9, 9.5], "RPBE": [10.2, 10.7, 11.0], "range": [5.7, 4.7, 4.0], "range_without_RPBE": [3.5, 2.9, 2.5]}}, "backward": {"rev-vdW-DF2_zero_point_change_to_the_top_eV": 0.0, "rev-vdW-DF2_prefactor_over_the_top_at_300_°C_per_s": "2.4e+12", "log10_rate_constant_per_s": {"rev-vdW-DF2": [0.6, 2.7, 4.1], "r²SCAN+rVV10": [0.0, 2.2, 3.7], "optB88-vdW": [0.8, 2.8, 4.2], "RPBE": [1.0, 3.0, 4.4], "range": [1.0, 0.8, 0.7], "range_without_RPBE": [0.8, 0.6, 0.5]}}}, "in_rev-vdW-DF2": {"apart": {"cyclo[CH(SiI)CHCHCHCH]*": "I to 2 Mo; Si to 3 Mo and 3 Si; C to 1 Mo (×2); C to 1 Si (×2)", "I*": "I to 2 Mo", "cyclo[CH(Si)CHCHCHCH]*": "Si to 2 Mo and 1 Si; C to 1 Si (×2)"}, "along_the_path": {"before": {"eV_against_the_top_on_the_structures_mesh": -0.22, "parting_I1–Si2_Å": 2.58, "bonded": "Si to 2 Mo and 1 Si; C to 1 Si (×2)"}, "top": {"eV_against_the_top_on_the_structures_mesh": 0.0, "parting_I1–Si2_Å": 3.31, "bonded": "I to 1 Si; Si to 2 Mo and 1 Si; C to 1 Si (×2)"}, "after": {"eV_against_the_top_on_the_structures_mesh": -0.2, "parting_I1–Si2_Å": 4.53, "bonded": "I to 1 Si; Si to 2 Mo and 1 Si; C to 1 Si (×2)"}}, "at_the_top": {"bonds_to_the_slab_Å": {"I1–Si(s)": [2.71], "Si2–Si(s)": [2.34], "Si2–Mo(s)": [2.44, 2.74], "C9–Si(s)": [1.95], "C11–Si(s)": [1.95]}, "own_bonds_Å": {"Si2–C3": 1.95, "C3–C5": 1.5, "C5–C7": 1.34, "C7–C9": 1.49, "C3–C11": 1.56, "C9–C11": 1.56}, "bader_charge_e": -1.41, "bader_charges_e": {"I1": -0.39, "Si2": 0.6, "C3": -0.57, "C5": -0.04, "C7": -0.04, "C9": -0.56, "C11": -0.58}, "work_function_eV": {"clean": 4.92, "with_it": 4.55}, "d_band_centre_of_the_bonded_atoms_when_clean_eV": -0.32, "largest_move_of_a_slab_atom_Å": 0.25, "wavenumbers_cm-1": "26i 36 86 98 122 171 214 245 274 315 394 493 620 636 712 740 764 849 904 922 975 1000 1014 1034 1078 1095 1144 1213 1215 1313 1578 2930 2951 2966 3087 3109", "structure_Å": "I1 0.00 0.00 2.56; Si2 1.69 2.24 0.80; C3 2.81 2.66 2.34; H4 2.11 3.08 3.08; C5 3.59 1.49 2.84; H6 3.12 0.62 3.28; C7 4.91 1.63 2.63; H8 5.66 0.87 2.86; C9 5.24 2.91 1.95; H10 6.07 3.48 2.41; C11 3.90 3.71 1.92; H12 3.92 4.55 2.62; Si(s) -0.80 -0.63 0.05; Si(s) 2.51 0.82 -0.86; Mo(s) 1.37 3.83 -1.03; Mo(s) -0.34 1.74 -0.97; Si(s) 5.65 2.68 0.05; Si(s) 3.72 4.33 0.09"}}, "doubts": ["Some of these results are doubtful; see the notes after them."], "notes_on_the_results": {"doubts": ["cyclo[CH(SiI)CHCHCHCH]* is 0.15 eV higher in rev-vdW-DF2 in the lowest pose found with no bond past the usual limit."]}, "run_times": ["a search for a fragment's poses with the learned potential PET-MAD (66 atoms): 579 s on 16 vCPUs (Intel Xeon).", "a search for a step's saddles with the learned potential PET-MAD, 2 runs (66 atoms): 851 to 1,172 s each on 16 vCPUs (AMD EPYC, Intel Xeon).", "rev-vdW-DF2 search for a saddle and its ends in our DFT code, with the learned potential PET-MAD choosing the steps, 5 runs (66 atoms): 196 to 919 s each on 16 vCPUs (AMD EPYC, Intel Xeon).", "rev-vdW-DF2 relaxation of a slab in our DFT code (54 atoms): 20 s on 16 vCPUs (AMD EPYC).", "rev-vdW-DF2 single point on a slab in our DFT code, with a search for lower electronic states, 3 runs (54 to 66 atoms): 14 to 168 s each on 16 vCPUs (AMD EPYC, Intel Xeon).", "r²SCAN+rVV10 single point on a slab in our DFT code, with a search for lower electronic states, 2 runs (54 to 66 atoms): 105 to 173 s each on 16 vCPUs (Intel Xeon).", "optB88-vdW single point on a slab in our DFT code, with a search for lower electronic states, 2 runs (54 to 66 atoms): 19 to 97 s each on 16 vCPUs (AMD EPYC).", "RPBE single point on a slab in our DFT code, with a search for lower electronic states, 2 runs (54 to 66 atoms): 16 to 26 s each on 16 vCPUs (AMD EPYC, Intel Xeon).", "searches for saddles and their ends with a learned potential, and not DFT (66 atoms): 18 s on one shared H100.", "rev-vdW-DF2 force constants of an adsorbate by finite differences in our DFT code, 2 runs (66 atoms): 562 to 821 s each on 16 vCPUs (Intel Xeon)."]}